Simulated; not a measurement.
{"formula": "MgPt5P", "space_group": "P4/mmm", "property": "electron–phonon coupling and superconductivity", "method": {"name": "Harmonic phonons and their coupling to the electrons by linear response in PBEsol, with spin–orbit coupling, and then the isotropic Eliashberg equations, with an assumed μ* of 0.13, the conventional value (arXiv:cond-mat/9604124), which we take at the phonons' root mean square energy", "program": "dft", "known_error": "In our tests on 11 heavy superconductors it gave 0.4 to 3.4 times the measured transition temperatures, and typically 0.8 times."}, "notes": ["The mesh of phonons stands for a supercell 12 Å wide. The electrons' smearing of 0.4 eV, with which the phonons were calculated, can hide a weak charge-density wave. For the sums over the Fermi surface, the phonons and their coupling were interpolated onto a much denser mesh.", "A transition temperature of zero means that none was found down to 0.1 K.", "It's in PBEsol since we don't run r²SCAN's linear response with spin–orbit coupling."], "caution": "Some of these results are doubtful; see the notes after them.", "structure": {"cell": {"a": 3.909, "c": 6.96}, "sites": [["Mg", "1a", 0, 0, 0], ["Pt", "1c", 0.5, 0.5, 0], ["Pt", "4i", 0, 0.5, 0.2921], ["P", "1d", 0.5, 0.5, 0.5]], "relaxed_in": "r²SCAN", "starting_structure": "a calculated one from the Materials Project"}, "values": {"electron_phonon_coupling_lambda": 0.25, "lambda_by_the_element_that_moves": {"Mg": 0.01, "Pt": 0.22, "P": 0.02}, "three_lowest_branches_share_of_lambda_percent": 27, "most_strongly_coupled_share_of_the_zone_that_gives_half_of_lambda_percent": 41, "superconducting_temperature_K": 0.0, "superconducting_temperature_at_other_mu_star_K": {"0.10": 0, "0.16": 0}, "superconducting_temperature_anisotropic_K": 0.0, "sommerfeld_coefficient_with_phonon_enhancement_mJ_per_K2_per_mol_of_formula_units": 9.2, "states_of_both_spins_at_fermi_level_per_eV_per_atom": 0.45, "plasma_energy_eV": 3.8, "root_mean_square_fermi_speed_1e6_m_per_s": 0.44, "coupling_weighted_logarithmic_mean_phonon_energy_meV": 13, "coupling_weighted_root_mean_square_phonon_energy_meV": 18, "lambda_times_mean_square_phonon_energy_meV2": 78, "phonon_energy_below_which_half_of_lambda_lies_meV": 12, "highest_phonon_energy_meV": 43}, "ground_state": {"method": "r²SCAN", "program": "dft", "energy_above_hull_meV_per_atom": 0, "magnetic_order": "none"}, "notes_on_the_results": {"notes": ["The values aren't for the structure given, but for the one to which it relaxes again in PBEsol without spin–orbit coupling, where its volume is 1.3% smaller.", "With an eighth of the points on the mesh for the Fermi surface, λ comes out within 1%. The full mesh's density of states is within 3% of the converged one. The phonons' own mesh wasn't refined. At q = (0.5, 0, 0), q = (0.5, 0, 0.5), q = (0.5, 0.5, 0) and q = (0.5, 0.5, 0.5) in the reciprocal axes of the cell that is given, where a distortion would double the primitive cell, the phonons are merely interpolated, so an instability there could be missed."]}, "run_times": {"this_property": ["PBEsol single point, 2 runs (7 atoms): 4 s (96 k-points) and 11 s (810 k-points) on 4 vCPUs (AMD EPYC).", "PBEsol relaxation (7 atoms, 384 k-points, 5 steps): 9 s on 4 vCPUs (AMD EPYC).", "PBEsol+SOC DFPT electron–phonon coupling with its ground state, Boltzmann resistivity and Eliashberg equations (7 atoms, 486 k-points, 18-point q-mesh, 9,216-point fine k- and q-mesh): 13 min on 60 vCPUs (AMD EPYC).", "Together these used 13 vCPU-hours."]}}